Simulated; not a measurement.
{"material": "Ru(0001) on AlN(10−10) (wurtzite structure)", "family": "metal films on covalent crystals", "design": {"metal": "Ru(0001)", "substrate": "AlN(10-10)"}, "interface": "Ru(0001) on AlN(10−10) (wurtzite structure)", "metal_structure": "hcp", "model": "A clean film on a clean face, at 0 K. It is strained to a common cell with at least six of its atoms to a layer, and never to a smaller one or a multiple of that, even where the two lattices match, so it usually meets the face at many different sites. The work of adhesion is the work to part them, or twice the metal's surface energy if that is less. The contact angle follows from it by the Young–Dupré equation.", "method": "r²SCAN+rVV10 with PAW at 450 eV, in the DFT code. The learned potential PET-MAD searched for the face's reconstruction and the film's placing, and DFT relaxed the lowest that it found, with the ceramic's lower half held and the film's outer layers rigid. There is no dipole correction. Each material's crystal and surface energy, and an insulator's band edges, were calculated once beforehand, and aren't among this design's timed runs.", "check_against_measurements": {"summary": "This method failed its check. The work of adhesion was compared with published wetting, mostly read at second hand. Nearly all is of liquid drops, whose works were divided by 0.78, the median ratio of the liquids' measured tensions to the calculated surface energies. On 27 pairs, changes were 0.65 J/m² off, where 0.45 was allowed and predicting none gives 0.61, and the values were 0.7 J/m² too high on average, perhaps because the measured faces were oxidised. Changes of metal on one crystal were 0.44 off, against 0.70, and changes of crystal 0.92, against 0.36. The angle was not scored, and the height and the barrier are unchecked. Only six of the listed crystals were compared, and no film of Sb, Bi or a compound.", "properties": {}}, "work_of_adhesion_J_per_m2": 2.83, "work_to_part_J_per_m2": 2.83, "work_to_part_before_sides_relax_J_per_m2": 3.35, "work_to_part_by_PET_MAD_J_per_m2": 2.25, "given_back_as_sides_relax_J_per_m2": {"film": 0.12, "ceramic": 0.4}, "contact_angle_degrees": 97, "metal_surface_energy_J_per_m2": 3.24, "ceramic_surface_energy_mean_of_both_faces_J_per_m2": 2.61, "first_layer_above_highest_ceramic_atom_angstrom": 2.1, "first_layer_to_nearest_ceramic_atom": {"Ru–Al": {"least_angstrom": 2.48, "mean_angstrom": 2.76, "film_atoms": 12, "film_atoms_near_the_least": 8, "near_means_within_angstrom": 0.35}, "Ru–N": {"least_angstrom": 2.15, "mean_angstrom": 2.74, "film_atoms": 12, "film_atoms_near_the_least": 6, "near_means_within_angstrom": 0.35}}, "in_the_top_angstrom_of_a_cell_of_the_bare_face": "2 N and 2 Al", "area_angstrom2": 77.1, "film_principal_strains": [0.065, -0.0407], "angle_as_laid_between_film_shortest_in_plane_bond_and_face_shortest_repeat_degrees": 0.0, "k_mesh": [5, 2, 1], "electron_barrier_with_HSE06_edges_eV": 3.25, "ceramic_HSE06_gap_on_its_mesh_eV": 5.63, "barrier_range_over_the_middle_atoms_eV": 0.46, "barrier_definition": "The bulk's HSE06 conduction edge, lined up on the electrostatic potential at the slab's middle atoms, less the slab's r²SCAN+rVV10 Fermi level. The range is the span of those atoms' line-ups. That span is between single sites of a thin, relaxed slab, and isn't the mean's error. In 173 test designs the innermost atoms alone moved the mean by at most about 0.25 eV.", "bulk_HSE06_and_r2SCAN_edges_seconds_on_16_CPUs": 20, "structure_relaxed_by_PET_MAD": {"cell_angstrom": [[0.0, 4.973, 0.0], [-15.515, 0.0, 0.0], [0.0, 0.0, 28.422]], "elements": ["Al", "Al", "Al", "Al", "Al", "N", "N", "N", "N", "N", "Al", "Al", "Al", "Al", "Al", "N", "N", "N", "N", "N", "Al", "Al", "Al", "Al", "Al", "N", "N", "N", "N", "N", "Al", "Al", "Al", "Al", "Al", "N", "N", "N", "N", "N", "Al", "Al", "Al", "Al", "Al", "N", "N", "N", "N", "N", "Al", "Al", "Al", "Al", "Al", "N", "N", "N", "N", "N", "Al", "Al", "Al", "Al", "Al", "N", "N", "N", "N", "N", "Al", "Al", "Al", "Al", "Al", "N", "N", "N", "N", "N", "Ru", "Ru", "Ru", "Ru", "Ru", "Ru", "Ru", "Ru", "Ru", "Ru", "Ru", "Ru", "Ru", "Ru", "Ru", "Ru", "Ru", "Ru", "Ru", "Ru", "Ru", "Ru", "Ru", "Ru", "Ru", "Ru", "Ru", "Ru", "Ru", "Ru", "Ru", "Ru", "Ru", "Ru", "Ru", "Ru", "Ru", "Ru", "Ru", "Ru", "Ru", "Ru", "Ru", "Ru", "Ru", "Ru", "Ru", "Ru"], "positions_angstrom": [[-12.412, 0.126, 5.695], [-9.308, 0.126, 5.695], [-6.206, 0.126, 5.695], [-3.103, 0.126, 5.695], [-15.514, 0.126, 5.695], [-12.412, 1.876, 5.5], [-9.309, 1.876, 5.5], [-6.206, 1.876, 5.5], [-3.103, 1.876, 5.5], [0.0, 1.876, 5.5], [-10.86, 2.459, 6.265], [-7.757, 2.459, 6.265], [-4.654, 2.459, 6.265], [-1.551, 2.459, 6.265], [-13.963, 2.459, 6.265], [-10.86, 4.358, 6.333], [-7.757, 4.358, 6.333], [-4.654, 4.358, 6.333], [-1.551, 4.358, 6.333], [-13.963, 4.358, 6.333], [-10.86, 0.015, 8.169], [-7.757, 0.015, 8.169], [-4.654, 0.015, 8.169], [-1.551, 0.015, 8.169], [-13.963, 0.015, 8.169], [-10.86, 1.901, 8.143], [-7.757, 1.901, 8.143], [-4.654, 1.901, 8.143], [-1.552, 1.901, 8.143], [-13.963, 1.901, 8.143], [-12.412, 2.483, 9.022], [-9.309, 2.483, 9.022], [-6.206, 2.483, 9.022], [-3.103, 2.483, 9.022], [0.0, 2.483, 9.022], [-12.412, 4.38, 9.022], [-9.309, 4.38, 9.022], [-6.206, 4.38, 9.022], [-3.103, 4.38, 9.022], [0.0, 4.38, 9.022], [-12.408, 4.972, 10.837], [-9.309, 4.972, 10.849], [-6.209, 4.973, 10.837], [-3.103, 4.975, 10.816], [-0.0, 4.975, 10.816], [-12.41, 1.898, 10.827], [-9.308, 1.9, 10.833], [-6.206, 1.898, 10.826], [-3.099, 1.896, 10.816], [-0.002, 1.896, 10.816], [-10.862, 2.488, 11.711], [-7.753, 2.488, 11.711], [-4.645, 2.492, 11.686], [-1.55, 2.493, 11.682], [-13.97, 2.492, 11.686], [-10.859, 4.386, 11.772], [-7.758, 4.387, 11.772], [-4.649, 4.383, 11.716], [-1.551, 4.382, 11.701], [-13.968, 4.383, 11.716], [-10.885, 4.97, 13.595], [-7.732, 4.971, 13.596], [-4.616, 4.967, 13.522], [-1.552, 4.965, 13.5], [-14.001, 4.966, 13.521], [-10.877, 1.882, 13.515], [-7.735, 1.882, 13.515], [-4.617, 1.872, 13.482], [-1.55, 1.866, 13.481], [-13.996, 1.871, 13.482], [-12.469, 2.491, 14.356], [-9.306, 2.472, 14.377], [-6.144, 2.492, 14.356], [-3.074, 2.494, 14.357], [-15.541, 2.494, 14.357], [-12.477, 4.352, 14.391], [-9.308, 4.348, 14.498], [-6.14, 4.353, 14.391], [-3.071, 4.349, 14.345], [-0.032, 4.349, 14.345], [-1.553, 1.73, 16.536], [-0.213, 4.29, 16.452], [-4.209, 1.722, 16.575], [-2.89, 4.289, 16.451], [-6.794, 1.721, 16.678], [-5.528, 4.282, 16.49], [-9.311, 1.728, 16.757], [-8.074, 4.299, 16.556], [-11.826, 1.723, 16.679], [-10.548, 4.301, 16.557], [-14.411, 1.724, 16.577], [-13.093, 4.284, 16.49], [-2.845, 2.668, 18.59], [-1.553, 5.082, 18.586], [-5.424, 2.692, 18.64], [-4.134, 5.079, 18.61], [-8.007, 2.724, 18.708], [-6.714, 5.062, 18.661], [-10.612, 2.725, 18.709], [-9.31, 5.045, 18.695], [-13.196, 2.695, 18.64], [-11.907, 5.062, 18.663], [-0.261, 2.669, 18.59], [-14.487, 5.079, 18.613], [-1.552, 1.78, 20.794], [-0.26, 4.266, 20.794], [-4.138, 1.78, 20.794], [-2.845, 4.266, 20.794], [-6.724, 1.78, 20.794], [-5.431, 4.266, 20.794], [-9.31, 1.78, 20.794], [-8.017, 4.266, 20.794], [-11.896, 1.78, 20.794], [-10.603, 4.266, 20.794], [-14.481, 1.78, 20.794], [-13.188, 4.266, 20.794], [-2.845, 2.608, 22.922], [-1.552, 5.094, 22.922], [-5.431, 2.608, 22.922], [-4.138, 5.094, 22.922], [-8.017, 2.608, 22.922], [-6.724, 5.094, 22.922], [-10.603, 2.608, 22.922], [-9.31, 5.094, 22.922], [-13.188, 2.608, 22.922], [-11.896, 5.094, 22.922], [-0.26, 2.608, 22.922], [-14.481, 5.094, 22.922]]}, "structure_relaxed_by_DFT": {"cell_angstrom": [[0.0, 4.973, 0.0], [-15.515, 0.0, 0.0], [0.0, 0.0, 28.422]], "elements": ["Al", "Al", "Al", "Al", "Al", "N", "N", "N", "N", "N", "Al", "Al", "Al", "Al", "Al", "N", "N", "N", "N", "N", "Al", "Al", "Al", "Al", "Al", "N", "N", "N", "N", "N", "Al", "Al", "Al", "Al", "Al", "N", "N", "N", "N", "N", "Al", "Al", "Al", "Al", "Al", "N", "N", "N", "N", "N", "Al", "Al", "Al", "Al", "Al", "N", "N", "N", "N", "N", "Al", "Al", "Al", "Al", "Al", "N", "N", "N", "N", "N", "Al", "Al", "Al", "Al", "Al", "N", "N", "N", "N", "N", "Ru", "Ru", "Ru", "Ru", "Ru", "Ru", "Ru", "Ru", "Ru", "Ru", "Ru", "Ru", "Ru", "Ru", "Ru", "Ru", "Ru", "Ru", "Ru", "Ru", "Ru", "Ru", "Ru", "Ru", "Ru", "Ru", "Ru", "Ru", "Ru", "Ru", "Ru", "Ru", "Ru", "Ru", "Ru", "Ru", "Ru", "Ru", "Ru", "Ru", "Ru", "Ru", "Ru", "Ru", "Ru", "Ru", "Ru", "Ru"], "positions_angstrom": [[-12.412, 0.126, 5.695], [-9.308, 0.126, 5.695], [-6.206, 0.126, 5.695], [-3.103, 0.126, 5.695], [-15.514, 0.126, 5.695], [-12.412, 1.876, 5.5], [-9.309, 1.876, 5.5], [-6.206, 1.876, 5.5], [-3.103, 1.876, 5.5], [0.0, 1.876, 5.5], [-10.86, 2.459, 6.265], [-7.757, 2.459, 6.265], [-4.654, 2.459, 6.265], [-1.551, 2.459, 6.265], [-13.963, 2.459, 6.265], [-10.86, 4.358, 6.333], [-7.757, 4.358, 6.333], [-4.654, 4.358, 6.333], [-1.551, 4.358, 6.333], [-13.963, 4.358, 6.333], [-10.86, 0.015, 8.169], [-7.757, 0.015, 8.169], [-4.654, 0.015, 8.169], [-1.551, 0.015, 8.169], [-13.963, 0.015, 8.169], [-10.86, 1.901, 8.143], [-7.757, 1.901, 8.143], [-4.654, 1.901, 8.143], [-1.552, 1.901, 8.143], [-13.963, 1.901, 8.143], [-12.412, 2.483, 9.022], [-9.309, 2.483, 9.022], [-6.206, 2.483, 9.022], [-3.103, 2.483, 9.022], [0.0, 2.483, 9.022], [-12.412, 4.38, 9.022], [-9.309, 4.38, 9.022], [-6.206, 4.38, 9.022], [-3.103, 4.38, 9.022], [0.0, 4.38, 9.022], [-12.408, 4.974, 10.836], [-9.309, 4.973, 10.843], [-6.21, 4.974, 10.836], [-3.103, 4.976, 10.821], [0.001, 4.976, 10.821], [-12.414, 1.898, 10.821], [-9.309, 1.898, 10.821], [-6.204, 1.898, 10.821], [-3.1, 1.898, 10.818], [-0.003, 1.898, 10.818], [-10.862, 2.488, 11.702], [-7.756, 2.488, 11.702], [-4.649, 2.492, 11.692], [-1.552, 2.494, 11.692], [-13.969, 2.492, 11.692], [-10.859, 4.384, 11.752], [-7.759, 4.384, 11.752], [-4.651, 4.384, 11.714], [-1.551, 4.384, 11.703], [-13.966, 4.384, 11.714], [-10.873, 4.972, 13.581], [-7.744, 4.972, 13.581], [-4.629, 4.968, 13.529], [-1.552, 4.966, 13.512], [-13.989, 4.968, 13.529], [-10.87, 1.88, 13.48], [-7.747, 1.88, 13.48], [-4.632, 1.873, 13.478], [-1.552, 1.869, 13.484], [-13.986, 1.873, 13.478], [-12.442, 2.486, 14.347], [-9.309, 2.467, 14.371], [-6.176, 2.486, 14.347], [-3.087, 2.497, 14.351], [-15.531, 2.497, 14.351], [-12.459, 4.344, 14.382], [-9.308, 4.34, 14.474], [-6.158, 4.344, 14.382], [-3.078, 4.345, 14.336], [-0.025, 4.345, 14.336], [-1.553, 1.72, 16.551], [-0.217, 4.297, 16.475], [-4.201, 1.721, 16.586], [-2.89, 4.297, 16.475], [-6.781, 1.726, 16.673], [-5.522, 4.282, 16.507], [-9.311, 1.736, 16.739], [-8.069, 4.279, 16.569], [-11.841, 1.726, 16.674], [-10.553, 4.279, 16.569], [-14.42, 1.721, 16.586], [-13.099, 4.282, 16.507], [-2.843, 2.642, 18.588], [-1.554, 5.097, 18.593], [-5.422, 2.653, 18.638], [-4.14, 5.095, 18.613], [-8.008, 2.668, 18.696], [-6.722, 5.086, 18.649], [-10.613, 2.668, 18.696], [-9.311, 5.08, 18.669], [-13.199, 2.653, 18.638], [-11.9, 5.086, 18.649], [-0.264, 2.643, 18.588], [-14.482, 5.095, 18.613], [-1.553, 1.765, 20.74], [-0.26, 4.251, 20.74], [-4.139, 1.765, 20.74], [-2.846, 4.251, 20.74], [-6.725, 1.765, 20.74], [-5.432, 4.251, 20.74], [-9.31, 1.765, 20.74], [-8.018, 4.251, 20.74], [-11.896, 1.765, 20.74], [-10.603, 4.251, 20.74], [-14.482, 1.765, 20.74], [-13.189, 4.251, 20.74], [-2.846, 2.594, 22.868], [-1.553, 5.08, 22.868], [-5.432, 2.594, 22.868], [-4.139, 5.08, 22.868], [-8.018, 2.594, 22.868], [-6.725, 5.08, 22.868], [-10.603, 2.594, 22.868], [-9.31, 5.08, 22.868], [-13.189, 2.594, 22.868], [-11.896, 5.08, 22.868], [-0.26, 2.594, 22.868], [-14.482, 5.08, 22.868]]}, "run_times": ["search of a film's placings with PET-MAD (128 atoms): 74 s on 16 vCPUs (AMD EPYC).", "r²SCAN+rVV10 relaxation of a slab, 5 runs (48 to 128 atoms): 55 to 298 s each on 16 vCPUs (AMD EPYC, Intel Xeon).", "r²SCAN+rVV10 levels of a slab (128 atoms): 105 s on 16 vCPUs (Intel Xeon)."]}